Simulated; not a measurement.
{"formula": "Ce3UN6", "space_group": "R-3", "property": "effective masses", "method": {"name": "r²SCAN without spin–orbit coupling or phonons, as the bare bands' conductivity masses, averaged over each edge's carriers at 300 K", "program": "The DFT code and BoltzTraP2 26.3.1"}, "notes": ["A carrier's mass is the harmonic mean over directions.", "The distance to the next band is the least at one k-point, among the states within 0.1 eV of the edge.", "A density-of-states mass gives the effective density of states at 300 K, and can lie under the conductivity mass where a band isn't parabolic.", "Values are capped at 50 mₑ. A heavier mass is only rough, and the interpolation's noise can make it far too light.", "In reality an actinide's 5f bands are much changed by spin–orbit coupling and by correlation, which are left out, so the figures for any edge that is made of them are only a rough guide.", "Coordinates of k are in the reciprocal axes of the conventional cell.", "The remaining notes are on the crystal's structure and ground state.", "In our tests against measurement, r²SCAN bound U₂N₃ too strongly, by 0.12 to 0.15 eV per atom, though it had UN's formation energy right.", "The gap in r²SCAN is typically 20 to 30% too narrow, by our tests.", "With spin–orbit coupling a gap in r²SCAN is usually too narrow, so it needn't be nearer the real one than the gap without."], "caution": "Some of these results are doubtful; see the notes after them.", "values": {"electron_mass_mₑ": 46, "electron_masses_by_direction_mₑ": {"in the ab plane": "over 50", "along c": 30}, "electron_density_of_states_mass_mₑ": 25, "effective_density_of_conduction_states_at_300_K_per_cm3": 3.1e+21, "conduction_bottom_at": "Γ", "distance_to_the_next_conduction_band_eV": 0.0, "hole_mass_mₑ": 6.1, "hole_masses_by_direction_mₑ": {"in the ab plane": 5.9, "along c": 6.6}, "hole_density_of_states_mass_mₑ": 16, "effective_density_of_valence_states_at_300_K_per_cm3": 1.6e+21, "valence_top_at": "near k = (0.3, 0.01, 0.6)", "distance_to_the_next_valence_band_eV": 0.0}, "structure": {"cell": {"a": 9.811, "c": 11.572}, "sites": [["Ce", "18f", 0.036, 0.2658, 0.2133], ["U", "3a", 0, 0, 0], ["U", "3b", 0, 0, 0.5], ["N", "18f", 0.0271, 0.1811, 0.8783], ["N", "18f", 0.0363, 0.2111, 0.4091]], "relaxed_in": "r²SCAN", "starting_structure": "a calculated one from the Alexandria database"}, "ground_state": {"method": "r²SCAN", "program": "dft", "energy_above_hull_meV_per_atom": 0, "magnetic_order": "none"}, "notes_on_the_results": {"notes": ["Electrons, whose edge lies at Γ: 62 mₑ in the ab plane and 29.9 along c, with a harmonic mean of 45.5. Their density-of-states mass, with all bands and valleys, is 25.0 mₑ. At the edge's own wavevector, the next band lies 0.02 eV higher. Among the states within 0.1 eV of the edge, that vertical distance falls to zero.", "HSE06 puts the valence top at zone-boundary point k = (0.5, 0.5, 0), so the holes' masses may differ from these.", "With spin–orbit coupling the valence top is at Γ, so the holes' masses may differ from these.", "The conduction band may be cerium's 4f, which r²SCAN misplaces."], "on_the_method": {"known_error": "We have no test on bands as narrow as its electrons' and holes', whose masses depend strongly on the functional, and whose real carriers often hop as small polarons."}}, "run_times": {"this_property": ["r²SCAN single point with band energies, 6 runs (20 atoms, 32 k-points): from 12 s (bands at 42 k-points) to 49 s (bands at 320 k-points) on 16 vCPUs (Intel Xeon), summing to 3.1 min.", "r²SCAN single point with band energies (20 atoms, 32 k-points, bands at 1 k-point): 14 s on 4 vCPUs (Intel Xeon).", "BoltzTraP2, band interpolation and Boltzmann transport (20 atoms, 39 bands, 578 irreducible k-points): 36 s on 4 vCPUs (Intel Xeon).", "Together these used 53 vCPU-minutes."]}}